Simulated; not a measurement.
{"formula": "NaDyS2", "space_group": "R-3m", "property": "lattice thermal conductivity", "of": {"temperature_K": 600}, "method": {"name": "the phonons' Boltzmann equation with three-phonon, four-phonon and isotope scattering, and wave-like tunnelling between branches, on forces from r²SCAN", "program": "Our DFT code, phono3py 4.13 and FourPhonon 1.3, with our own scripts for the force constants", "known_error": "In our test of r²SCAN near 300 K on 7 crystals with such strongly damped phonons, it was typically a factor of 1.4 from the measured value, and mostly too low."}, "notes": ["The crystal is taken as perfectly ordered, and any mixing of its elements on one kind of site, as in a solid solution, would usually lower the conductivity, and greatly if their masses differ widely.", "The conductivity is a mean over directions, for the perfect lattice as it is at 0 K, whether or not that survives to this temperature.", "The force constants were fitted to the forces in 108 randomly displaced supercells, with Born charges found by perturbation theory in our DFT code with r²SCAN.", "The strongest bonds set the cubic forces' share, which says little of a loosely held atom.", "The carriers' medians are weighted by the heat that each mode carries, and that of the free path needn't be the product of the other two. These medians follow whichever modes still carry the heat, so more scattering can raise them.", "The carriers' speed along a direction is only its part that way, and the figures that name no direction are of the mean.", "Branches are counted from the lowest at each wavevector.", "The phonons' mesh has 3,249 wavevectors, and a listed mode's share of the heat is that of all its equivalent wavevectors together. The modes nearest Γ also stand for the longer waves that the mesh misses, so their shares, and those of the lowest frequencies, depend on the mesh. The four-phonon rates are sampled at random, so the lifetime and share of a mode that is scattered mostly that way can be far off.", "Tunnelling between branches is in the conductivity, and is left out of the shares of the heat and of the medians.", "The 4f levels of Dy, which scatter phonons and hold heat in a real crystal, are left out.", "Wavevectors q are in the reciprocal axes of the conventional cell.", "Our tests of these vibrations against measurement had no crystal with a partly filled 4f shell in the core.", "The remaining notes are on the crystal's structure and ground state.", "Dy is calculated as trivalent, with its 4f electrons held in the core, so their moment and levels are left out. Its PAW file is pslibrary's, regenerated with an added f projector that was set by agreement with VASP.", "The gap in r²SCAN is usually too narrow, but the 4f levels that are left out, above all Pr's and Tb's, can really lie inside a wide gap, and make the real one narrower still."], "caution": "Some of these results are doubtful; see the notes after them.", "structure": {"cell": {"a": 3.969, "c": 19.847}, "sites": [["Na", "3a", 0, 0, 0], ["Dy", "3b", 0, 0, 0.5], ["S", "6c", 0, 0, 0.2427]], "relaxed_in": "r²SCAN", "starting_structure": "a calculated one from the Materials Project"}, "values": {"conductivity_W_per_m_K": 2.0, "conductivity_by_axis_W_per_m_K": {"a": 2.4, "b": 2.4, "c": 1.1}, "isotopically_pure_conductivity_W_per_m_K": 2.0, "conductivity_in_100_nm_grains_W_per_m_K": 1.6, "conductivity_by_axis_within_one_100_nm_grain_W_per_m_K": {"a": 2.1, "b": 2.1, "c": 0.67}, "frequency_below_which_heat_is_carried_in_100_nm_grains_cm-1": {"50%": 74, "90%": 143}, "percent_of_heat_by_the_lowest_three_branches_in_100_nm_grains": 88, "lattice_thermal_diffusivity_mm2_per_s": 1.1, "isochoric_heat_capacity_MJ_per_m3_K": 1.8, "heat_carriers": {"median_free_path_nm": 9.0, "median_speed_km_per_s": 2.3, "median_lifetime_ps": 3.9, "percent_of_heat_capacity_that_carries_half_the_heat": 2.3}, "heat_carriers_along_the_best_direction": {"median_speed_km_per_s": 1.7, "median_lifetime_ps": 3.7, "percent_of_heat_capacity_that_carries_half_the_heat": 1.9}, "heat_carriers_along_the_worst_direction": {"median_speed_km_per_s": 2.0, "median_lifetime_ps": 14, "percent_of_heat_capacity_that_carries_half_the_heat": 0.08}, "frequency_below_which_heat_is_carried_cm-1": {"50%": 66, "90%": 122}, "percent_of_heat_by_frequency_cm-1": {"0 to 25": 14, "25 to 50": 22, "50 to 75": 24, "75 to 100": 21, "100 to 125": 10, "125 to 150": 2, "150 to 175": 1, "175 to 200": 1, "200 to 225": 2, "over 225": 4}, "percent_of_heat_by_branch": {"1": 16, "2": 35, "3": 39, "4": 1, "5": 2, "6": 1, "7 to 12": 6}, "modes_that_carry_the_most_heat": [{"branch": 3, "at": "q = (1/19, 0, 0)", "equivalent_wavevectors": 6, "frequency_cm-1": 26, "speed_km_per_s": 5.0, "lifetime_ps": 25, "percent_of_heat": 4.9}, {"branch": 2, "at": "q = (1/19, 0, 1/3)", "equivalent_wavevectors": 6, "frequency_cm-1": 20, "speed_km_per_s": 2.6, "lifetime_ps": 77, "percent_of_heat": 3.8}, {"branch": 3, "at": "q = (0, 0, 1/3)", "equivalent_wavevectors": 2, "frequency_cm-1": 22, "speed_km_per_s": 3.8, "lifetime_ps": 77, "percent_of_heat": 3.8}, {"branch": 1, "at": "q = (1/19, 0, 1/3)", "equivalent_wavevectors": 6, "frequency_cm-1": 19, "speed_km_per_s": 2.5, "lifetime_ps": 36, "percent_of_heat": 1.7}, {"branch": 2, "at": "q = (1/19, 0, 0)", "equivalent_wavevectors": 6, "frequency_cm-1": 16, "speed_km_per_s": 3.0, "lifetime_ps": 23, "percent_of_heat": 1.6}, {"branch": 3, "at": "q = (0, 1/19, 1/3)", "equivalent_wavevectors": 6, "frequency_cm-1": 32, "speed_km_per_s": 4.1, "lifetime_ps": 12, "percent_of_heat": 1.6}, {"branch": 1, "at": "q = (0, 1/19, 1/3)", "equivalent_wavevectors": 6, "frequency_cm-1": 20, "speed_km_per_s": 2.6, "lifetime_ps": 30, "percent_of_heat": 1.5}, {"branch": 2, "at": "q = (2/19, 0, 1/3)", "equivalent_wavevectors": 6, "frequency_cm-1": 31, "speed_km_per_s": 2.6, "lifetime_ps": 33, "percent_of_heat": 1.2}], "heat_capacity_weighted_anharmonic_linewidth_percent_of_frequency": 5.2, "that_linewidth_without_four_phonon_scattering_percent": 3.2, "cubic_forces_at_classical_thermal_displacements_percent_of_harmonic": 28, "four_phonon_percent_of_heat_carrying_phonons_scattering": 16, "tunnelling_percent_of_conductivity": 6}, "ground_state": {"method": "r²SCAN", "program": "our DFT code", "energy_above_hull_meV_per_atom": 0, "magnetic_order_without_4f_moments": "none"}, "notes_on_the_results": {"notes": ["The conductivity would be 23% higher without four-phonon scattering, and 1% lower in the relaxation-time approximation.", "Our own correction for the longest sound waves, which phono3py's mesh samples poorly, gives 8% of the conductivity.", "The grains' walls are taken to scatter every phonon. The conductivity in grains includes 0.13 W/(m K) of tunnelling, which was calculated again with the walls' scattering added to the modes' widths. The values by axis within one grain include tunnelling.", "Tunnelling isn't calculated again for the mean values without four-phonon scattering and with one isotope of each element, but is held at 0.13 W/(m K).", "By the fitted force constants, the lowest optical mode at Γ is 121 cm⁻¹, moving the atoms mostly perpendicular to c, with 75% of its kinetic energy on Na and 21% on Dy; and the lowest mode of the waves that double the cell, at q = (0, 0, 3/2), is 41 cm⁻¹, moving the atoms mostly perpendicular to c, with 80% of its kinetic energy on Dy and 20% on S. A mode can be low because its atoms are heavy, so these shares needn't show which atom is held most loosely.", "At 600 K its phonons are strongly damped. Heat then also shifts their frequencies, which is left out, and can change the value by a third or more.", "A separate calculation of its harmonic spectrum, by frozen waves, found no imaginary mode at its own wavevectors.", "The remaining notes are on the crystal's structure and ground state.", "Learned potentials relaxed some other structures of this formula and put them higher, and DFT didn't calculate them, so one may still be lower."]}, "run_times": {"this_property": ["Drawing of randomly displaced supercells: 1 s on 4 vCPUs (Intel Xeon).", "Our DFT code, r²SCAN single point, 104 runs: from 8 s (16 atoms, 2×2×2 k-mesh) to 39 s (32 atoms, 12 k-points) on 4 vCPUs (AMD EPYC), summing to 34 min.", "Our DFT code, r²SCAN single point, 8 runs: from 11 s (28 atoms, 18 k-points) to 19 s (32 atoms, 24 k-points) on 16 vCPUs (AMD EPYC), summing to 2.0 min.", "Our DFT code, r²SCAN DFPT permittivity and Born charges with their ground state (4 atoms, 108 k-points, 256-point k-mesh for the field's response in a reduced basis, 400-point k-mesh for the sum of the electric susceptibility): 66 s on 4 vCPUs (AMD EPYC).", "phono3py and FourPhonon, phonon Boltzmann transport with three-phonon scattering and randomly sampled four-phonon processes, after a fit of force constants to given forces (4 atoms, 3,249 three-phonon q-points): 2.5 min on 16 vCPUs (AMD EPYC).", "Together these used 3.5 vCPU-hours."]}}